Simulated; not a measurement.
{"formula": "ScHf2InN", "space_group": "P4/mmm", "property": "electric field gradients and quadrupole couplings", "method": {"name": "r²SCAN", "program": "dft", "known_error": "In our tests on 74 crystals, 83 quadrupole couplings of various elements lay typically 10% from the measured ones, and within 25% four times in five, though small ones can be far off."}, "notes": ["The gradients are for atoms at rest. Vzz is the tensor's principal value of largest size. A coupling is the size of eQVzz/h, for the isotope's tabulated quadrupole moment Q (Stone, IAEA, INDC(NDS)-0833, 2021).", "Spin–orbit coupling is left out, which can move the gradients at and beside Hf and In. In our tests it moved some heavy elements' by next to nothing, and Bi's in Bi₂Se₃ by over half."], "caution": "Some of these results are doubtful; see the notes after them.", "values": {"sites": {"Sc": {"Vzz_1e21_V_per_m2": -5.57, "asymmetry": 0.0, "isotope": "45Sc", "quadrupole_coupling_size_MHz": 29.6, "highest_NQR_line_MHz": 6.35}, "Hf": {"Vzz_1e21_V_per_m2": -42.8, "asymmetry": 0.35, "isotope": "177Hf", "quadrupole_coupling_size_MHz": 3484, "highest_NQR_line_MHz": 737}, "In": {"Vzz_1e21_V_per_m2": -0.17, "asymmetry": 0.0, "Vzz_axis": "along c", "isotope": "115In", "quadrupole_coupling_size_MHz": 3.21, "highest_NQR_line_MHz": 0.535}, "N": {"Vzz_1e21_V_per_m2": 1.21, "asymmetry": 0.0, "isotope": "14N", "quadrupole_coupling_size_MHz": 0.6, "highest_NQR_line_MHz": 0.45}}}, "structure": {"cell": {"a": 4.425, "c": 4.49}, "sites": [["Sc", "1a", 0, 0, 0], ["Hf", "2e", 0, 0.5, 0.5], ["In", "1c", 0.5, 0.5, 0], ["N", "1b", 0, 0, 0.5]], "relaxed_in": "r²SCAN", "starting_structure": "a calculated one from the Alexandria database"}, "ground_state": {"method": "r²SCAN", "program": "dft", "energy_above_hull_meV_per_atom": 106, "magnetic_order": "none"}, "notes_on_the_results": {"notes": ["At In, a coarser mesh of k-points changes the gradient by 9%.", "By Löwdin's projections, In's p orbital along the axis of Vzz holds 0.90 electrons, and the two across it 0.91 each on average. These counts move charge from anions to cations, so they compare only between sites with like neighbours, and to about 0.03 electron. In our tests an imbalance of under 0.2 electron followed the gradient poorly.", "At Sc, Hf and N, a coarser mesh of k-points may change the gradient by up to a quarter, or by 0.04 × 10²¹ V/m² where it is small."]}, "run_times": {"this_property": ["r²SCAN single point with electric field gradients, 2 runs (5 atoms): 34 s (2,000 k-points) and 55 s (4,394 k-points) on 4 vCPUs (Intel Xeon).", "r²SCAN single point (5 atoms, 972 k-points): 24 s on 4 vCPUs (Intel Xeon).", "Together these used 7.5 vCPU-minutes."]}}